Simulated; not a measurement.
{"formula": "Hf3C2S", "space_group": "P6_3/mmc", "property": "electric field gradients and quadrupole couplings", "method": {"name": "r²SCAN", "program": "dft", "known_error": "In our tests on 74 crystals, 83 quadrupole couplings of various elements lay typically 10% from the measured ones, and within 25% four times in five, though small ones can be far off."}, "notes": ["The gradients are for atoms at rest. Vzz is the tensor's principal value of largest size. A coupling is the size of eQVzz/h, for the isotope's tabulated quadrupole moment Q (Stone, IAEA, INDC(NDS)-0833, 2021). A site's number counts its element's sites in the structure's order.", "Spin–orbit coupling is left out, which can move the gradients at and beside Hf. In our tests it moved some heavy elements' by next to nothing, and Bi's in Bi₂Se₃ by over half."], "caution": "Some of these results are doubtful; see the notes after them.", "structure": {"cell": {"a": 3.359, "c": 17.311}, "sites": [["Hf", "2a", 0, 0, 0], ["Hf", "4f", "1/3", "2/3", 0.1438], ["C", "4f", "1/3", "2/3", 0.5792], ["S", "2b", 0, 0, 0.25]], "relaxed_in": "r²SCAN", "starting_structure": "a calculated one from the Open Quantum Materials Database"}, "values": {"sites": {"Hf1": {"Vzz_1e21_V_per_m2": -0.17, "asymmetry": 0.0, "isotope": "177Hf", "quadrupole_coupling_size_MHz": 13.5, "highest_NQR_line_MHz": 2.9}, "Hf2": {"Vzz_1e21_V_per_m2": 7.64, "asymmetry": 0.0, "isotope": "177Hf", "quadrupole_coupling_size_MHz": 622, "highest_NQR_line_MHz": 133}, "C": {"Vzz_1e21_V_per_m2": 0.65, "asymmetry": 0.0}, "S": {"Vzz_1e21_V_per_m2": 3.3, "asymmetry": 0.0, "Vzz_axis": "along c", "isotope": "33S", "quadrupole_coupling_size_MHz": 5.54, "highest_NQR_line_MHz": 2.77}}}, "ground_state": {"method": "r²SCAN", "program": "dft", "energy_above_hull_meV_per_atom": 0, "magnetic_order": "none"}, "notes_on_the_results": {"notes": ["By Löwdin's projections, S's p orbital along the axis of Vzz holds 1.52 electrons, and the two across it 1.58 each on average. These counts move charge from anions to cations, so they compare only between sites with like neighbours, and to about 0.03 electron. In our tests an imbalance of under 0.2 electron followed the gradient poorly.", "At Hf1, Hf2 and C, a coarser mesh of k-points may change the gradient by up to a quarter, or by 0.04 × 10²¹ V/m² where it is small."]}, "run_times": {"this_property": ["r²SCAN single point with electric field gradients (12 atoms, 1,444 k-points): 8 s on 16 vCPUs (AMD EPYC).", "r²SCAN single point with electric field gradients (12 atoms, 675 k-points): 20 s on 4 vCPUs (AMD EPYC).", "r²SCAN single point (12 atoms, 675 k-points): 25 s on 4 vCPUs (AMD EPYC).", "Together these used 5.1 vCPU-minutes."]}}